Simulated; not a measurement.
{"formula": "Nb3SnB2", "space_group": "P6_3/mmc", "property": "Bader charges", "method": {"name": "r²SCAN, with Bader's analysis of the density", "program": "our DFT code", "known_error": "In our tests on over 100 crystals, our DFT code's and VASP's mean charges of an element differed by 0.01 e in the median, and by about 0.3 e at most, in perchlorates, where our DFT code's match a calculation with all the electrons."}, "notes": ["Sites are numbered by element in the order of the structure's list, and are given only where an element's atoms differ by 0.05 e or more.", "A Bader charge is not an oxidation state: in a salt it's usually smaller, and in an alloy it also counts how the atoms share the space.", "Our own script averages the atoms' charges, and gives any maximum of the density on a bond between two like atoms of a non-metal or metalloid to those atoms.", "Electrons between the atoms, as in an electride, count as an atom's unless the density has a maximum there.", "The values leave out spin–orbit coupling."], "values": {"mean_charges_e": {"Nb": 1.23, "Sn": -0.61, "B": -1.53}, "charges_of_unlike_sites_e": {"Nb1": 1.44, "Nb2": 1.12}, "mean_basin_volumes_Å3": {"Nb": 13.8, "Sn": 24.1, "B": 12.3}}, "structure": {"cell": {"a": 3.288, "c": 19.246}, "sites": [["Nb", "2a", 0, 0, 0], ["Nb", "4f", "1/3", "2/3", 0.1317], ["Sn", "2b", 0, 0, 0.25], ["B", "4f", "1/3", "2/3", 0.5699]], "relaxed_in": "r²SCAN", "starting_structure": "a calculated one from the Open Quantum Materials Database"}, "ground_state": {"method": "r²SCAN", "program": "our DFT code", "energy_above_hull_meV_per_atom": 60, "magnetic_order": "none"}, "run_times": {"this_property": ["Our DFT code, r²SCAN single point with Bader charges (12 atoms, 675 k-points): 26 s on 4 vCPUs (AMD EPYC)."]}}